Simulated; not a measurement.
{"formula": "TlSr(CO3)2", "space_group": "C2/c", "property": "Bader charges", "method": {"name": "r²SCAN, with Bader's analysis of the density", "program": "our DFT code", "known_error": "In our tests on over 100 crystals, our DFT code's and VASP's mean charges of an element differed by 0.01 e in the median, and by about 0.3 e at most, in perchlorates, where our DFT code's match a calculation with all the electrons."}, "notes": ["Sites are numbered by element in the order of the structure's list, and are given only where an element's atoms differ by 0.05 e or more.", "A Bader charge is not an oxidation state: in a salt it's usually smaller, and in an alloy it also counts how the atoms share the space.", "Our own script averages the atoms' charges, and gives any maximum of the density on a bond between two like atoms of a non-metal or metalloid to those atoms.", "Electrons between the atoms, as in an electride, count as an atom's unless the density has a maximum there.", "The values leave out spin–orbit coupling."], "caution": "The crystal's structure or ground state is in some doubt; see the notes after the results.", "values": {"mean_charges_e": {"Tl": 1.24, "Sr": 1.71, "C": 2.33, "O": -1.27}, "charges_of_unlike_sites_e": {"O1": -1.34, "O2": -1.22, "O3": -1.25}, "mean_basin_volumes_Å3": {"Tl": 22.1, "Sr": 17.0, "C": 3.4, "O": 15.5}}, "structure": {"cell": {"a": 9.248, "b": 9.704, "c": 6.584, "beta": 110.22}, "sites": [["Tl", "4e", 0, 0.0919, 0.25], ["Sr", "4e", 0, 0.6334, 0.25], ["C", "8f", 0.2602, 0.1602, 0.7667], ["O", "8f", 0.1314, 0.4246, 0.1524], ["O", "8f", 0.1198, 0.1212, 0.6531], ["O", "8f", 0.279, 0.2912, 0.7983]], "relaxed_in": "r²SCAN", "starting_structure": "a calculated one from the Alexandria database"}, "ground_state": {"method": "r²SCAN", "program": "our DFT code", "energy_above_hull_meV_per_atom": 79, "magnetic_order": "none"}, "notes_on_the_results": {"notes": ["The remaining notes are on the crystal's structure and ground state.", "The crystal's relaxation moved far from the starting structure.", "The ground state's bands, in r²SCAN, touch or overlap only slightly, and that functional can close a real gap."]}, "run_times": {"this_property": ["Our DFT code, r²SCAN single point with Bader charges (20 atoms, 324 k-points): 30 s on 16 vCPUs (Intel Xeon)."]}}